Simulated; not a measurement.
{"formula": "Gd2Al", "space_group": "Pnma", "property": "electric field gradients and quadrupole couplings", "method": {"name": "r²SCAN", "program": "dft", "known_error": "In our tests on 74 crystals, none a known magnet or with a U, 83 quadrupole couplings lay typically 10% from the measured ones, but small ones can be far off, and in four salts with nearly degenerate d orbitals Fe's Mössbauer splittings were mostly 1.6 to 3 times too large."}, "notes": ["The gradients are for atoms at rest. Vzz is the tensor's principal value of largest size. A coupling is the size of eQVzz/h, for the isotope's tabulated quadrupole moment Q (Stone, IAEA, INDC(NDS)-0833, 2021). A site's number counts its element's sites in the structure's order.", "Spin–orbit coupling is left out, which can move the gradients at and beside Gd. In our tests it moved some heavy elements' by next to nothing, and Bi's in Bi₂Se₃ by over half.", "The gradient at Gd1 and Gd2 is less sure than the known error says: in our tests on three metals, Gd's was 0.4 to 1.6 times the measured one.", "The gradients are those of the magnetic state, whose order, uneven filling of the orbitals or slight distortion can give a site a gradient or an asymmetry that the structure's symmetry forbids. Where it makes a site's atoms differ, the largest is given. An NQR line leaves out the hyperfine field of that order, which would split it.", "The remaining notes are on the crystal's structure and ground state.", "r²SCAN can choose the wrong magnetic order in a metal."], "caution": "Some of these results are doubtful; see the notes after them.", "structure": {"cell": {"a": 6.646, "b": 5.271, "c": 9.263}, "sites": [["Gd", "4c", 0.0037, 0.25, 0.2304], ["Gd", "4c", 0.2291, 0.25, 0.5823], ["Al", "4c", 0.2382, 0.25, 0.9129]], "relaxed_in": "r²SCAN", "starting_structure": "a calculated one from the Open Quantum Materials Database"}, "values": {"sites": {"Gd1": {"Vzz_1e21_V_per_m2": 3.61, "asymmetry": 0.43, "isotope": "155Gd", "quadrupole_coupling_size_MHz": 111, "highest_NQR_line_MHz": 57.2}, "Gd2": {"Vzz_1e21_V_per_m2": 1.67, "asymmetry": 0.83, "isotope": "155Gd", "quadrupole_coupling_size_MHz": 51.2, "highest_NQR_line_MHz": 28.4}, "Al": {"Vzz_1e21_V_per_m2": 0.45, "asymmetry": 0.64, "Vzz_axis": "at 76° to its shortest bond (to Gd)", "isotope": "27Al", "quadrupole_coupling_size_MHz": 1.58, "highest_NQR_line_MHz": 0.444}}}, "ground_state": {"method": "r²SCAN", "program": "dft", "energy_above_hull_meV_per_atom": 40, "magnetic_order": "ferromagnetic"}, "notes_on_the_results": {"notes": ["By Löwdin's projections, Al's p orbital along the axis of Vzz holds 0.83 electrons, and the two across it 0.84 each on average. These counts move charge from anions to cations, so they compare only between sites with like neighbours, and to about 0.03 electron. In our tests an imbalance of under 0.2 electron followed the gradient poorly.", "At Gd1 and Gd2, a coarser mesh of k-points may change the gradient by up to a quarter, or by 0.04 × 10²¹ V/m² where it is small.", "Where the asymmetry is near 1, Vzz's sign and axis say little."]}, "run_times": {"this_property": ["r²SCAN single point with electric field gradients, 2 runs (12 atoms, spin-polarised): 66 s (280 k-points) and 1.7 min (560 k-points) on 16 vCPUs (AMD EPYC).", "r²SCAN single point (12 atoms, 288 k-points, spin-polarised): 77 s on 16 vCPUs (AMD EPYC).", "Together these used 65 vCPU-minutes."]}}